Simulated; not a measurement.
{"formula": "Sc3AgO", "space_group": "Pm-3m", "property": "optical response and colour of a metal", "method": {"name": "r²SCAN", "program": "dft", "known_error": "In our tests on 21 metals, its reflectance near 633 nm missed the measured one by 4 percentage points in the median, but by 19 to 28 in copper, TiN and AuAl₂, and in an earlier test by 38 in VN."}, "notes": ["The spectrum is that of independent particles, without local fields or spin–orbit coupling. The free electrons' damping isn't calculated, but taken as 0.1 eV. The transitions between bands are smeared by 0.1 eV, and their lifetimes, which would smooth peaks and dips, are left out.", "A reflectance is a flat surface's at normal incidence, and the colour is that of its mirror reflection in daylight. They and ε are means over polarisations. The film is free-standing and has that mean ε, and the sunlight is AM1.5G. The sphere is far smaller than the wavelength, and a value for a range is a mean over photon energy. The dip is the lowest clear local minimum from 390 to 750 nm, and its place is only rough.", "r²SCAN puts the filled d bands of Ag too high, so any transitions from them begin too low, in a true metal by some tenths of an eV.", "The lowest plasmon is taken as the first energy at which ε₁ rises through zero with an ε₂ under 2, or under 5 if that zero is sharp. The strongest peak of energy loss can lie far higher."], "values": {"unscreened_plasma_energy_of_free_electrons_eV": 1.79, "lowest_plasmon_eV": 7.33, "interband_onset_eV": null, "reflectance_percent": {"450 nm": 39, "550 nm": 50, "633 nm": 43, "650 nm": 41}, "permittivity_at_633_nm": {"ε1": 6.9, "ε2": 15}, "dip_in_reflectance": {"wavelength_nm": 420, "reflectance_percent": 32}, "interband_ε2": {"0.5 eV": 34, "0.75 eV": 26, "1 eV": 20, "1.25 eV": 19, "1.5 eV": 24, "2 eV": 16, "3 eV": 7.4, "5 eV": 8.6}, "colour_CIELAB": {"L*": 77, "a*": -13, "b*": 8, "C*": 16}, "sunlight_absorbed_by_an_opaque_piece_percent": 51, "daylight_through_a_10_nm_film_percent": 25, "absorption_of_a_small_sphere_in_water_um2_per_um3": {"400 to 700 nm": 21, "700 to 1350 nm": 6.1}, "mean_interband_ε2_from_800_to_2500_nm": 23}, "structure": {"cell": {"a": 4.388}, "sites": [["Sc", "3c", 0, 0.5, 0.5], ["Ag", "1a", 0, 0, 0], ["O", "1b", 0.5, 0.5, 0.5]], "relaxed_in": "r²SCAN", "starting_structure": "a calculated one from the Open Quantum Materials Database"}, "ground_state": {"method": "r²SCAN", "program": "dft", "energy_above_hull_meV_per_atom": 38, "magnetic_order": "none"}, "notes_on_the_results": {"notes": ["The mean ε₁ first rises through zero at 0.42 eV, but with an ε₂ of 41 that is too damped to count as a plasmon. The lowest zero that is sharp, or has little loss, is the plasmon at 7.33 eV.", "Up to 8 eV, the mean ε₂ of the transitions between bands has local peaks of 20 at 2.3 eV, 12 at 3.2 eV, 8.8 at 4.8 eV and 3.6 at 7.8 eV. It is already over 1 at 0.3 eV, the lowest energy that is looked at, so no onset is given. A clear window, in which it stays under 1 just above the plasmon, is looked for only where the plasmon lies under 5 eV.", "Between 0.5 and 5 eV, a small sphere of it in water absorbs with its most prominent peak at 3.55 eV, where its cross-section for each volume is 61 μm² per μm³ and ε is −1.5 + 5.4i. The sphere's plasmon needs ε₁ near −3.5 and a small ε₂.", "The remaining notes are on the crystal's structure and ground state.", "The crystal lies 38 meV per atom above another structure of this formula, one from OQMD in space group I4/mcm."]}, "run_times": {"this_property": ["r²SCAN single point with independent-particle optics (5 atoms, 686 k-points, 71 bands, k·p interpolation between the k-points): 22 s on 4 vCPUs (AMD EPYC)."]}}